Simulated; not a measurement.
{"formula": "KPO3", "space_group": "P2_1/c", "property": "Bader charges", "method": {"name": "r²SCAN, with Bader's analysis of the density", "program": "our DFT code", "known_error": "In our tests on over 100 crystals, our DFT code's and VASP's mean charges of an element differed by 0.01 e in the median, and by about 0.3 e at most, in perchlorates, where our DFT code's match a calculation with all the electrons."}, "notes": ["Sites are numbered by element in the order of the structure's list, and are given only where an element's atoms differ by 0.05 e or more.", "A Bader charge is not an oxidation state: in a salt it's usually smaller, and in an alloy it also counts how the atoms share the space.", "Our own script averages the atoms' charges, and gives any maximum of the density on a bond between two like atoms of a non-metal or metalloid to those atoms.", "The remaining notes are on the crystal's structure and ground state.", "The gap in r²SCAN is typically 20 to 30% too narrow, by our tests."], "values": {"mean_charges_e": {"K": 0.89, "P": 3.84, "O": -1.58}, "charges_of_unlike_sites_e": {"O1": -1.56, "O2": -1.56, "O3": -1.61, "O4": -1.56, "O5": -1.56, "O6": -1.56, "O7": -1.56, "O8": -1.61, "O9": -1.61}, "mean_basin_volumes_Å3": {"K": 20.3, "P": 3.0, "O": 18.2}}, "structure": {"cell": {"a": 7.371, "b": 11.976, "c": 11.913, "beta": 114.96}, "sites": [["K", "4e", 0.0746, 0.1425, 0.4198], ["K", "4e", 0.2282, 0.082, 0.8784], ["K", "4e", 0.3056, 0.744, 0.9002], ["P", "4e", 0.2495, 0.171, 0.1769], ["P", "4e", 0.2825, 0.5715, 0.6541], ["P", "4e", 0.3914, 0.5549, 0.1638], ["O", "4e", 0.1037, 0.2379, 0.2045], ["O", "4e", 0.1526, 0.6617, 0.6644], ["O", "4e", 0.1614, 0.045, 0.1437], ["O", "4e", 0.2727, 0.5484, 0.0278], ["O", "4e", 0.2846, 0.5737, 0.2439], ["O", "4e", 0.3175, 0.2096, 0.0824], ["O", "4e", 0.36, 0.5768, 0.5576], ["O", "4e", 0.439, 0.1505, 0.3094], ["O", "4e", 0.4678, 0.5553, 0.79]], "relaxed_in": "r²SCAN", "starting_structure": "a measured one from the Crystallography Open Database"}, "ground_state": {"method": "r²SCAN", "program": "our DFT code", "energy_above_hull_meV_per_atom": 0, "magnetic_order": "none"}, "run_times": {"this_property": ["Our DFT code, r²SCAN single point with Bader charges (60 atoms, 40 k-points): 31 s on 16 vCPUs (AMD EPYC)."]}}